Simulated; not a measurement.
{"formula": "KAlH2", "space_group": "Cmcm", "property": "spin–orbit splittings at the band edges", "method": {"name": "r²SCAN with spin–orbit coupling", "program": "dft", "known_error": "In our tests on 11 semiconductors with no atom heavier than tellurium, r²SCAN's split-off energies were typically 5% under the measured ones (in Carrier and Wei, arXiv:cond-mat/0403409), while its gaps are usually too narrow, and its spin splittings have had only one test against measurement (Sakano et al., arXiv:1205.3005)."}, "notes": ["The bands, and so the gap, were made self-consistent with spin–orbit coupling, with no atom moved.", "The crystal has an inversion, which with time reversal keeps every level twofold, so no band's spins are split.", "The remaining notes are on the crystal's structure and ground state.", "The gap in r²SCAN is typically 20 to 30% too narrow, by our tests."], "structure": {"cell": {"a": 5.435, "b": 12.145, "c": 4.678}, "sites": [["K", "4c", 0, 0.1527, 0.25], ["Al", "4c", 0, 0.4472, 0.25], ["H", "8g", 0.2327, 0.3575, 0.25]], "relaxed_in": "r²SCAN", "starting_structure": "a calculated one from the Open Quantum Materials Database"}, "values": {"r²SCAN_gap_without_the_coupling_eV": 1.4, "r²SCAN_gap_with_the_coupling_eV": 1.4, "valence_top_at": "Γ", "conduction_bottom_at": "Γ", "valence_spin_splitting_meV": 0, "valence_spin_splitting_coefficient_α_eV_Å": 0, "conduction_spin_splitting_meV": 0, "conduction_spin_splitting_coefficient_α_eV_Å": 0}, "ground_state": {"method": "r²SCAN", "program": "dft", "energy_above_hull_meV_per_atom": 10, "magnetic_order": "none"}, "notes_on_the_results": {"notes": ["Without the coupling, neither edge is a threefold level that lies clear of the other bands, so no split-off energy is given."]}, "run_times": {"this_property": ["r²SCAN+SOC single point with band energies (8 atoms, 75 k-points, with a search for the band edges over many further k-points): 9 s on 16 vCPUs (Intel Xeon)."]}}